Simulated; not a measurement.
{"formula": "BaAu2SnSe3S", "space_group": "P1", "property": "Seebeck coefficient against doping and temperature", "of": {"carriers": "electrons"}, "method": {"name": "Boltzmann equation at a constant relaxation time, on r²SCAN's bands with spin–orbit coupling and without rVV10", "program": "The DFT code and BoltzTraP2 26.3.1", "known_error": "In our tests on 18 doped crystals with gaps under 1 eV in r²SCAN, it missed 76 measured coefficients by 24 μV/K in the median, and nine in ten by under 100."}, "notes": ["BoltzTraP2 interpolated the bands from 372 k-points that symmetry leaves distinct, and misses further points near the edges by about 1 meV.", "Each mass is that of one parabolic band with as many electrons and the same conductivity or Seebeck coefficient. Those are of the electrons alone, and count the undoped crystal's own among them.", "The values without an axis are for grains of all orientations side by side. In so low a symmetry the axes are the conductivity's principal ones, which are found anew at each doping and temperature.", "While one sign of carrier conducts, the coefficient depends on how the relaxation time changes with energy, and not on its length. The second set of values has scattering in proportion to the density of states, which in doped crystals missed measurements by more, nearly always falling short, and sometimes had the wrong sign.", "Doping only moves the Fermi level in the static crystal's bands, which is crude at 10²¹ per cm³. Phonon drag and polarons are left out, and whether the crystal can be so doped or so heated isn't calculated."], "caution": "Some of these results are doubtful; see the notes after them.", "values": {"net_doping_per_cm3": [1e+18, 1e+19, 1e+20, 1e+21], "seebeck_coefficient_microvolt_per_K": {"300 K": [-409, -225, -98, -55], "600 K": [-554, -360, -195, -86], "900 K": [-484, -447, -263, -108]}, "seebeck_coefficient_with_scattering_by_density_of_states_microvolt_per_K": {"300 K": [-326, -141, -32, 34], "600 K": [-440, -247, -81, 35], "900 K": [-361, -328, -145, 4]}, "seebeck_coefficient_by_axis_microvolt_per_K": {"best conducting": {"300 K": [-409, -225, -100, -56], "600 K": [-556, -363, -197, -86], "900 K": [-588, -450, -265, -109]}, "second": {"300 K": [-404, -220, -100, -58], "600 K": [-551, -358, -195, -90], "900 K": [-365, -447, -264, -113]}, "third": {"300 K": [-414, -230, -94, -51], "600 K": [-553, -358, -190, -80], "900 K": [-455, -440, -257, -100]}}, "conductivity_over_relaxation_time_1e18_per_ohm_m_s": {"300 K": [0.064, 0.62, 5.2, 28], "600 K": [0.047, 0.46, 4.0, 22], "900 K": [0.037, 0.3, 2.7, 17]}, "conductivity_over_relaxation_time_by_axis_1e18_per_ohm_m_s": {"best conducting": {"300 K": [0.085, 0.83, 7.0, 39], "600 K": [0.064, 0.63, 5.4, 31], "900 K": [0.046, 0.41, 3.7, 24]}, "second": {"300 K": [0.056, 0.54, 4.4, 23], "600 K": [0.04, 0.39, 3.3, 18], "900 K": [0.034, 0.25, 2.3, 14]}, "third": {"300 K": [0.05, 0.49, 4.3, 21], "600 K": [0.038, 0.38, 3.2, 17], "900 K": [0.03, 0.24, 2.2, 13]}}, "undoped_seebeck_coefficient_microvolt_per_K": {"600 K": -23, "900 K": 98}, "undoped_seebeck_coefficient_with_scattering_by_density_of_states_microvolt_per_K": {"600 K": -53, "900 K": 168}, "undoped_seebeck_coefficient_by_axis_microvolt_per_K": {"best conducting": {"600 K": 300, "900 K": 310}, "second": {"600 K": 44, "900 K": 141}, "third": {"600 K": -554, "900 K": -294}}, "undoped_conductivity_over_relaxation_time_1e18_per_ohm_m_s": {"600 K": 0.00068, "900 K": 0.023}, "undoped_conductivity_over_relaxation_time_by_axis_1e18_per_ohm_m_s": {"best conducting": {"600 K": 0.00085, "900 K": 0.03}, "second": {"600 K": 0.00061, "900 K": 0.02}, "third": {"600 K": 0.00059, "900 K": 0.019}}, "undoped_carriers_of_each_sign_per_cm3": {"600 K": 7300000000000000.0, "900 K": 3.2e+17}, "fermi_level_above_the_conduction_band_bottom_eV": {"300 K": [-0.05, 0.02, 0.12, 0.29], "600 K": [-0.18, -0.06, 0.08, 0.25], "900 K": [-0.36, -0.19, 0.0, 0.21]}, "conductivity_mass_in_electron_masses": {"300 K": [0.44, 0.45, 0.54, 1.0], "600 K": [0.6, 0.61, 0.7, 1.3], "900 K": [0.94, 0.95, 1.0, 1.7]}, "seebeck_mass_in_electron_masses": {"300 K": [0.52, 0.55, 0.76, 1.9], "600 K": [0.8, 0.82, 0.99, 1.5], "900 K": [1.1, 1.1, 1.2, 1.3]}, "highest_power_factor_over_relaxation_time_1e10_W_per_m_K2_s": {"300 K": 9.2, "600 K": 19, "900 K": 24}, "doping_at_that_power_factor_per_cm3": {"300 K": 7e+20, "600 K": 4e+20, "900 K": 4e+20}, "seebeck_coefficient_at_that_power_factor_microvolt_per_K": {"300 K": -64, "600 K": -122, "900 K": -164}, "with_a_coefficient_of_at_least_100_microvolt_per_K": {"highest_power_factor_over_relaxation_time_1e10_W_per_m_K2_s": {"300 K": 5.0}, "doping_at_that_power_factor_per_cm3": {"300 K": 9e+19}, "seebeck_coefficient_at_that_power_factor_microvolt_per_K": {"300 K": -101}}, "gap_of_these_bands_eV": 0.89}, "structure": {"cell": {"a": 6.632, "b": 6.685, "c": 6.706, "alpha": 103.27, "beta": 119.15, "gamma": 106.07}, "sites": [["Ba", "1a", 0, 0, 0], ["Au", "1a", 0.4979, 0.6773, 0.1761], ["Au", "1a", 0.5022, 0.3133, 0.837], ["Sn", "1a", 0.9932, 0.4906, 0.4942], ["Se", "1a", 0.0248, 0.4917, 0.8902], ["Se", "1a", 0.3996, 0.4912, 0.5414], ["Se", "1a", 0.9714, 0.8594, 0.4651], ["S", "1a", 0.6154, 0.1457, 0.1185]], "relaxed_in": "r²SCAN+rVV10", "starting_structure": "a calculated one from the Open Quantum Materials Database"}, "ground_state": {"method": "r²SCAN+rVV10", "program": "dft", "energy_above_hull_meV_per_atom": 27, "magnetic_order": "none"}, "notes_on_the_results": {"notes": ["The undoped crystal's own electrons and holes change the coefficient by 10 μV/K or more up to 10¹⁸ per cm³ at 900 K, and the second set's often at heavier doping and lower temperature too. Those values hang on the gap, and on giving electrons and holes the same relaxation time. r²SCAN usually makes a gap too narrow. HSE06 gives these bands a gap of 1.29 eV.", "The bands have a gap of 0.89 eV, against a gap of 0.93 eV without spin–orbit coupling.", "Within 0.3 eV of their bottom, the conduction bands have minima at Γ (one valley), at the zone-boundary point k = (−0.5, 0.5, 0.5) (one valley, 0.07 eV higher), at a point near k = (0.14, 0.36, 0.13) (2 valleys, in one spin–orbit branch, 0.20 eV higher), at a point near k = (0.17, 0.35, 0.11) (2 valleys, in one spin–orbit branch, 0.22 eV higher) and further off at other points. Here k is in the reciprocal axes of the conventional cell. Valleys with a barrier of under 15 meV between them count as one. Where the coupling parts the spins, a valley that is named for a point may lie beside it.", "The undoped values hang on the gap, and the coefficient above all on the assumption that electrons and holes have the same relaxation time. At 600 K they hold only for a perfect crystal, since a real one's defects can outnumber so few carriers. At 300 K the gap is too wide for the sums to give them.", "The highest power factor is sought among the dopings of 10¹⁷ to 10²¹ per cm³ that give the coefficient the carriers' own sign, and leave the Fermi level within 0.5 eV of the gap. At 300 K its coefficient is under 100 μV/K in size, so the carriers' own conduction of heat would leave a poor thermoelectric.", "The remaining notes are on the crystal's structure and ground state.", "At its size, the gap in r²SCAN+rVV10 is typically 20 to 40% too narrow, by our tests, and can be under half the real one."]}, "run_times": {"this_property": ["r²SCAN single point (8 atoms, 4×4×4 k-mesh): 18 s on 4 vCPUs (AMD EPYC).", "r²SCAN single point (8 atoms, 6×6×6 k-mesh): 17 s on 16 vCPUs (AMD EPYC).", "r²SCAN single point with band energies (8 atoms, 5×5×5 k-mesh, bands at 260 k-points): 22 s on 16 vCPUs (AMD EPYC).", "r²SCAN single point with band energies (8 atoms, 5×5×5 k-mesh, bands at 14 k-points): 41 s on 4 vCPUs (AMD EPYC).", "r²SCAN+SOC single point with band energies, 3 runs (8 atoms, 120 k-points): from 62 s (bands at 112 k-points) to 92 s (bands at 147 k-points) on 16 vCPUs (AMD EPYC), summing to 3.8 min.", "BoltzTraP2, band interpolation and Boltzmann transport (8 atoms, 8 bands, 372 irreducible k-points): 7 s on 4 vCPUs (Intel Xeon).", "BoltzTraP2, band interpolation and search for valleys (8 atoms, 8 bands, 372 irreducible k-points): 5 s on 4 vCPUs (Intel Xeon).", "Together these used 75 vCPU-minutes."]}}